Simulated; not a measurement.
{"formula": "Tl2HgSnSe4", "space_group": "I-42m", "property": "effective masses", "method": {"name": "r²SCAN+rVV10 without spin–orbit coupling or phonons, as the bare bands' conductivity masses, averaged over each edge's carriers at 300 K", "program": "The DFT code and BoltzTraP2 26.3.1", "known_error": "Without spin–orbit coupling, masses in compounds of Tl, Pb, Bi, Po or At can be far off, and in our tests on two lead chalcogenides were about four times the measured ones or more."}, "notes": ["A carrier's mass is the harmonic mean over directions.", "The distance to the next band is the least at one k-point, among the states within 0.1 eV of the edge.", "Spin–orbit coupling on its heavy atoms can change the masses markedly.", "Coordinates of k are in the reciprocal axes of the conventional cell.", "The remaining notes are on the crystal's structure and ground state.", "Without spin–orbit coupling, a narrow gap in r²SCAN+rVV10 of a compound of Sb, Te, Hg or Tl can be too wide as well as too narrow."], "caution": "Some of these results are doubtful; see the notes after them.", "values": {"electron_mass_mₑ": 0.26, "electron_masses_by_direction_mₑ": {"in the ab plane": 0.3, "along c": 0.21}, "electron_density_of_states_mass_mₑ": 0.64, "effective_density_of_conduction_states_at_300_K_per_cm3": 1.3e+19, "conduction_bottom_at": "near k = (0.5, 0.5, 0.26)", "distance_to_the_next_conduction_band_eV": 1.37, "hole_mass_mₑ": 0.51, "hole_masses_by_direction_mₑ": {"in the ab plane": 0.39, "along c": 1.4}, "hole_density_of_states_mass_mₑ": 0.58, "effective_density_of_valence_states_at_300_K_per_cm3": 1.1e+19, "valence_top_at": "zone-boundary point k = (1, 0, 0)", "distance_to_the_next_valence_band_eV": 0.95}, "structure": {"cell": {"a": 8.029, "c": 6.931}, "sites": [["Tl", "4c", 0, 0.5, 0], ["Hg", "2a", 0, 0, 0], ["Sn", "2b", 0, 0, 0.5], ["Se", "8i", 0.1749, 0.1749, 0.2681]], "relaxed_in": "r²SCAN+rVV10", "starting_structure": "a calculated one from the Materials Project"}, "ground_state": {"method": "r²SCAN+rVV10", "program": "dft", "energy_above_hull_meV_per_atom": 0, "magnetic_order": "none"}, "notes_on_the_results": {"notes": ["HSE06 puts the conduction bottom at zone-boundary point k = (1, 0, 0), so the electrons' masses may differ from these."]}, "run_times": {"this_property": ["r²SCAN+rVV10 single point with band energies (8 atoms, 5×5×5 k-mesh, bands at 36 k-points): 21 s on 4 vCPUs (AMD EPYC).", "r²SCAN+rVV10 single point with band energies, 5 runs (8 atoms, 5×5×5 k-mesh): from 13 s (bands at 148 k-points) to 23 s (bands at 256 k-points) on 16 vCPUs (AMD EPYC), summing to 85 s.", "BoltzTraP2, band interpolation and Boltzmann transport (8 atoms, 2 bands, 618 irreducible k-points): 11 s on 4 vCPUs (Intel Xeon).", "Together these used 25 vCPU-minutes."]}}